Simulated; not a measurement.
{"formula": "CaLaIr4Ga4", "space_group": "P4/mmm", "property": "orbital make-up of the electronic states", "method": {"name": "r²SCAN, with Löwdin's projections of the states", "program": "our DFT code", "known_error": "In our tests on 61 crystals, our DFT code and VASP agreed within 0.05 eV on a centre and 1 point on a share nine times in ten, but another choice of orbitals often changes a share by 10 to 60% of itself, and typically moves a centre by 0.1 eV, or by 0.3 for an early metal's d and 0.7 for a metal's p."}, "notes": ["Our DFT code projects the states on free atoms' orbitals, made orthogonal by Löwdin's method, and our own script averages over energy, so counts and shares are approximate.", "A shell's centre is the mean energy of the middle 80% of its filled states, over all its element's atoms, and its marks are the means around their 10% and 90% points. Its count includes its share of the bonds, so a formally empty shell has one too.", "Energies are from the Fermi level, and states are counted down to −12 eV, or −17 for La 5d, Ga 4s and Ga 4p. A shell may have gaps between its marks, so its centre is a mean and needn't be a level. Weight in a distant band can pull a mark far out, and the centre too.", "Densities of states are of both spins, and are converged to about 5%, except beside narrow peaks and in dips. Those at the Fermi level are averaged over about 0.1 eV, so beside a steep edge they take in its tail.", "The rest of the states lies in shells that aren't named, such as most elements' outer s, or in no orbital, as between the atoms. Most metals' empty p shells aren't projected on, so their neighbours' counts and shares take in part of that weight.", "The empty d shell of Ca is projected on for the shares, and not for the counts.", "The d shells of Ca and La are wide enough to take in part of the neighbours' states, so their weight in the filled states and at the Fermi level can be too high.", "The f shell of La is empty in the free atom, so its count is mixed in from other states, and its weight in the filled states and at the Fermi level depends much on the projection.", "These states are calculated without spin–orbit coupling, which would split Ir 5d."], "structure": {"cell": {"a": 4.294, "c": 10.032}, "sites": [["Ca", "1a", 0, 0, 0], ["La", "1d", 0.5, 0.5, 0.5], ["Ir", "4i", 0, 0.5, 0.2488], ["Ga", "2g", 0, 0, 0.369], ["Ga", "2h", 0.5, 0.5, 0.1278]], "relaxed_in": "r²SCAN", "starting_structure": "a calculated one, made by putting other elements into a structure from the Materials Project or the Crystallography Open Database and relaxing it with the learned potential PET-OMat"}, "values": {"filled_shells": {"La 5d": {"electrons_per_atom": 2.0, "centre_eV": -3.11, "lower_mark_eV": -7.4, "upper_mark_eV": -0.5}, "La 4f": {"electrons_per_atom": 0.2, "centre_eV": -2.05, "lower_mark_eV": -4.7, "upper_mark_eV": -0.5}, "Ir 5d": {"electrons_per_atom": 8.1, "centre_eV": -2.63, "lower_mark_eV": -4.8, "upper_mark_eV": -1.2}, "Ga 4s": {"electrons_per_atom": 1.1, "centre_eV": -7.23, "lower_mark_eV": -8.9, "upper_mark_eV": -2.7}, "Ga 4p": {"electrons_per_atom": 2.3, "centre_eV": -3.27, "lower_mark_eV": -6.4, "upper_mark_eV": -0.8}}, "states_at_the_fermi_level_per_eV_per_atom": 0.53, "mean_states_per_eV_per_atom_in_ranges_from_the_fermi_level": {"−1.5 to 0 eV": 0.63, "−0.3 to 0 eV": 0.36, "0 to 0.3 eV": 0.43, "0 to 1.5 eV": 0.45}, "shares_at_the_fermi_level_percent": {"Ga 4p": 31, "Ir 5d": 29, "La 5d": 16, "Ca 3d": 9, "Ga 4s": 6, "La 4f": 2, "the rest": 8}, "states_at_the_fermi_level_per_eV_per_atom_of_its_element": {"Ca 3d": 0.48, "La 5d": 0.83, "La 4f": 0.08, "Ir 5d": 0.39, "Ga 4s": 0.078, "Ga 4p": 0.4}}, "ground_state": {"method": "r²SCAN", "program": "our DFT code", "energy_above_hull_meV_per_atom": 8, "magnetic_order": "none"}, "notes_on_the_results": {"notes": ["Within 1.5 eV of the Fermi level the density of states, per eV and atom and averaged over about 0.1 eV, is highest (1.31) at −1.15 eV. Within 1.5 eV of the Fermi level it is lowest (0.22) at −0.30 eV."]}, "run_times": {"this_property": ["Our DFT code, r²SCAN single point with density of states, 2 runs (10 atoms, 256 k-points, 1,575-point k-mesh for the density of states): 17 to 18 s each on 16 vCPUs (AMD EPYC).", "Of these, the runs added for the analysis of the shells (methods run: r²SCAN) used 4.8 vCPU-minutes.", "Of these, the runs added for the analysis of the Fermi level (methods run: r²SCAN) used 4.5 vCPU-minutes.", "A calculation may also rest on runs that weren't added for it."]}}